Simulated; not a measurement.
{"film": "amorphous In–Ga–Zn oxide (In:Ga:Zn = 2:1:2)", "defect": "an oxygen vacancy", "method": "Plane-wave PAW DFT in VASP 6.6.1, with the potentials In_d, Ga_d_GW, Zn, O and H, at 450 eV, in a periodic amorphous cell of about 72 metal atoms, made self-consistent at the one k-point (¼, ¼, ¼). Each run begins with a rough one in PBEsol, which in a charged cell gives a BRMIX warning, as it starts from neutral atoms. Every run is a single point at a structure that r²SCAN relaxed in our DFT code, in a cell that a learned potential had quenched. A defect's structure is a minimum from a search about one site. It needn't be the lowest there, nor its charge the stable one. The cell has one defect for about 100 O, and a uniform background cancels any charge. Its O are matched to the perfect film's by the least movement, which also names any vacant site, and a distance from the defect is from the nearest of that site and its H. r²SCAN and LAK are meta-GGAs, and HSE06 is a screened hybrid. A quadrupole coupling, as NMR sees it, is C_Q = eQV_zz/h, where V_zz is the largest principal value in size of the electric field gradient at the nucleus, with the atoms at rest and no spin. η is that tensor's asymmetry, from 0 to 1, and near 1 the sign of C_Q means little. Q is 2.85783 for ²H, −25.58 for ¹⁷O, 772 for ¹¹⁵In, 107 for ⁷¹Ga and 122 for ⁶⁷Zn, in mb (Pyykkö, Mol. Phys. 116, 1328, 2018), the last good to 8%. The cores are frozen, so their polarisation is left out. The atoms described are any H, any hydroxyl's O, the nearest metal to any H on metal and, where electrons are trapped, the nearby metal or pair of metals whose spheres gain most s electrons in r²SCAN. Beside an H, those must also match the metals that hold the electrons in our DFT code. If that leaves no O or no metal, the most changed one is added, which is that within 4 Å whose 1s level the defect moves most, up or down. In, Ga and Zn count as bonded to O within 2.65, 2.35 and 2.5 Å, and to H within 2.45, 2.2 and 2.25, and H to O within 1.3.", "film's_making": "The film is modelled by 7 cubic, periodic and stoichiometric cells of 161 atoms, with no surface and no hydrogen of their own. A learned potential cooled each from a melt, at 10 K/ps from 1,900 to 700 K, at no pressure. 1 more of this film's cells was dropped for beginning to crystallise. r²SCAN relaxed the cells to zero pressure, though a cube keeps a shear stress of about 1 GPa, and aged them: it put a vacancy (neutral, and +2) or a proton at each O, or a hydride beside each metal atom, relaxed, undid that and relaxed again, and kept any form that was over 0.04 eV lower with no O–O or metal–metal bond. A wider search can still find lower ones. A sputtered or ALD film isn't made so, and its structure may differ.", "known_errors": "Against PySCF's r²SCAN with all electrons in 11 small molecules, the gradients at In, Ga and Zn were on average 10 to 12% too small with the usual potentials, and 2 to 4% with semicore ones, which free the next s and p shells. With either they were about 4% too small at O, and 3% too large at H. In four cells of amorphous InGaZnO₄, semicore potentials raised In's by 10%, Ga's by 9% and Zn's by 4%. No value here is corrected for that. In five defects' cells with the usual potentials, a cutoff of 600 eV or four k-points moved an element's in r²SCAN by under 1% on average. No larger cell was tried, and no second code has repeated a film.", "lab_check": "Against seven measured couplings of Zn, Ga and O in crystalline oxides and hydroxides, r²SCAN's median miss was 20%, which misses our bar of 15%, LAK's 20% and HSE06's 18%. r²SCAN's were 20 to 26% too small at three Ga, 43% at the one Zn, and up to 17% too large at three O. With semicore potentials, which we tried afterwards, its median miss was 18%. We found none at In or H, or in a film.", "series": "Quadrupole couplings: oxygen vacancies in amorphous In–Ga–Zn oxide (In:Ga:Zn = 2:1:2)", "cell": {"name": "cell 3, site 116", "atoms_with_no_defect": "In28 Ga14 Zn28 O91", "side_Å": 12.62, "film's_density_g/cm³": 6.03}, "charge": "0", "metals_about_the_vacant_site_in_the_perfect_film": "In3Ga", "atoms_within_4_Å_of_the_defect_or_described_below,_by_their_numbers_in_this_cell,_xyz_in_Å": "the vacant site: 0.00 0.00 0.00; Ga 41: -0.94 0.14 -1.26; In 21: 0.96 1.66 0.00; In 25: 1.47 -1.90 0.25; O 120: 1.14 0.62 2.06; In 1: -0.88 -0.04 2.27; O 124: 0.02 -2.00 1.76; O 113: 2.24 1.14 -1.63; O 87: -2.80 0.57 -0.95; O 70: -1.40 -1.37 -2.33; O 84: 1.48 -2.04 -1.74; O 107: -0.47 1.27 -2.80; O 101: -0.55 3.02 -0.55; O 105: -2.18 1.57 1.59; O 73: -2.67 -1.12 1.74; Ga 36: -3.38 0.36 0.88; O 82: 3.31 -1.00 0.70; Zn 69: 3.64 -0.15 -0.99; O 79: 2.40 2.73 1.13; Zn 57: 2.93 -0.18 2.50; Zn 45: -1.32 -3.44 1.23; Zn 46: 1.31 1.20 -3.47; Zn 59: 1.17 2.49 2.88", "nuclei": [{"nucleus": "¹⁷O of atom 120", "is": "the most changed O within 4 Å", "neighbours_(and_how_many_O_each_metal_has)": "Zn at 2.01 Å (4 O), Zn at 2.03 Å (4 O), In at 2.14 Å (5 O), In at 2.31 Å (4 O)", "from_the_defect_Å": 2.43, "in_the_perfect_film": "Zn at 1.95 Å (4 O), Zn at 1.96 Å (4 O), In at 2.16 Å (6 O), In at 2.51 Å (5 O)", "moved_from_there_Å": 0.2, "in_the_perfect_film_in_r²SCAN": {"C_Q_MHz": -3.8, "η": 0.58}, "C_Q_MHz": {"r²SCAN": -3.25, "LAK": -3.16, "HSE06": -3.3}, "η": {"r²SCAN": 0.23, "LAK": 0.22, "HSE06": 0.27}}, {"nucleus": "⁷¹Ga of atom 41", "is": "a metal with a share of the trapped electrons", "neighbours": "O at 1.90, 1.94 and 1.97 Å; nearest metal In at 2.75 Å", "from_the_defect_Å": 1.58, "in_the_perfect_film": "O at 1.82, 1.86, 1.87 and 1.90 Å; nearest metal In at 2.96 Å", "moved_from_there_Å": 0.25, "s_electrons_gained_in_r²SCAN": 0.11, "in_the_perfect_film_in_r²SCAN": {"C_Q_MHz": -11.8, "η": 0.68}, "C_Q_MHz": {"r²SCAN": -19.4, "LAK": -21.1, "HSE06": -20.3}, "η": {"r²SCAN": 0.27, "LAK": 0.23, "HSE06": 0.27}}, {"nucleus": "¹¹⁵In of atom 21", "is": "a metal with a share of the trapped electrons", "neighbours": "O at 2.11, 2.12, 2.14 and 2.31 Å; nearest metal Ga at 2.75 Å", "from_the_defect_Å": 1.92, "in_the_perfect_film": "O at 2.07, 2.08, 2.13, 2.17 and 2.51 Å; nearest metal Zn at 2.99 Å", "moved_from_there_Å": 0.26, "s_electrons_gained_in_r²SCAN": 0.05, "in_the_perfect_film_in_r²SCAN": {"C_Q_MHz": -219, "η": 0.92}, "C_Q_MHz": {"r²SCAN": -156, "LAK": -159, "HSE06": -161}, "η": {"r²SCAN": 0.73, "LAK": 0.71, "HSE06": 0.73}}], "other_atoms_within_4_Å": {"columns": "the atom (and its neighbours), its distance from the defect in Å, C_Q in MHz in the perfect film in r²SCAN, the same here in r²SCAN, LAK and HSE06, and η here in r²SCAN", "rows": ["In 25 (4 O, was 5 O) 2.42 -199 -241 -239 -254 0.87", "In 1 (5 O, was 6 O) 2.44 120 114 113 120 0.64", "O 124 (In3Zn) 2.66 -1.44 -1.87 -1.80 -1.93 0.66", "O 113 (In2Zn2) 3.00 -1.48 -1.85 -1.71 -1.89 0.58", "O 87 (Ga2Zn2) 3.02 2.46 2.49 2.34 2.57 0.26", "O 70 (In2GaZn) 3.04 3.05 2.91 2.81 3.01 0.41", "O 84 (In3) 3.06 5.49 5.51 5.05 5.84 0.78", "O 107 (In2GaZn) 3.11 -3.73 -3.25 -3.17 -3.33 0.83", "O 101 (In3) 3.11 5.69 6.22 5.76 6.51 0.22", "O 105 (In2Ga) 3.12 5.73 5.85 5.46 6.05 0.14", "O 73 (InGaZn) 3.37 4.29 4.32 3.98 4.56 0.17", "Ga 36 (4 O) 3.51 26.5 22.8 23.0 23.7 0.90", "O 82 (In2Zn2) 3.53 2.37 2.19 2.09 2.28 0.74", "Zn 69 (4 O) 3.77 19.8 18.4 18.8 18.7 0.47", "O 79 (In3Zn) 3.81 -2.14 -1.68 -1.57 -1.84 0.77", "Zn 57 (4 O) 3.86 -13.8 11.2 11.6 11.6 0.50", "Zn 45 (4 O) 3.88 18.2 18.2 18.7 18.6 0.86", "Zn 46 (4 O) 3.90 -25.9 -27.6 -27.9 -28.7 0.54", "Zn 59 (4 O) 3.98 27.6 24.8 25.4 25.2 0.29"]}, "run_times": ["r²SCAN ground state, with core levels and field gradients, in VASP, 2 runs (160 to 161 atoms): 564 to 809 s each on 16 vCPUs (AMD EPYC).", "LAK ground state, with core levels and field gradients, in VASP (160 atoms): 596 s on 16 vCPUs (AMD EPYC).", "HSE06 ground state, with core levels and field gradients, in VASP (160 atoms): 2,630 s on 16 vCPUs (Intel Xeon)."]}